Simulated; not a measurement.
{"material": "amorphous SiO₂/largely crystalline HfO₂ with an oxide layer of 75% Ta and 25% Nb", "family": "dipole layers between amorphous silica and largely crystalline hafnia", "design": {"dopant": "Ta", "codopant": "Nb", "share": 25}, "added_cations_1e14_per_cm2": {"Nb": 1.81, "Ta": 5.44}, "method": "Learned potentials made this structure. NEP89 quenched the two films, and PET-MAD relaxed them, and then, with every mass set to 25 u, melted the middle of the stack at 5000 K, held it at 3200 K for 4.5 ps, cooled it to 1400 K in 9 ps and then to 100 K, and relaxed it. r²SCAN at 500 eV (PAW, Γ point, dipole correction) then relaxed it for up to 12 steps, towards 0.12 eV/Å. Atoms tagged 0 stayed where the potentials put them, and those tagged 2 moved as one body. The undoped stacks' and crystalline oxides' values were calculated beforehand in the DFT code, with the same PAW files. A threshold shift is the vacuum step of a blank, which is the same stack with a layer of HfO₂, less this stack's.", "check_against_measurements": "This method missed its check: for six elements, differences between mean shifts were 0.32 V off, where 0.25 was allowed and predicting no change gives 0.44. That supports a large change's direction, and not its size. The other quantities are unchecked. No measured shift was compared for Nb.", "limits": "There is no silicon channel, gate metal or fixed charge, and the layer was put at the interface by hand. The potentials have no explicit long-range electrostatics. PET-MAD's energies favour large dipoles more than r²SCAN's do, so it probably exaggerates differences between layers. The slab's free faces can set its gap. The melt's height is fixed by an assumed volume for each oxide, which the added thickness mostly repeats.", "note": "This is one small glass. Its step scatters from glass to glass by 0.6 to 1.2 V, depending on the layer, so only the mean of many is a prediction. A state's shares are as the DFT code divides it among the atoms, and another division would give other shares.", "zero_of_the_shifts": "The blank only adds HfO₂ to HfO₂, which should shift nothing, yet its vacuum step lies 0.26 ± 0.05 V from that of the stack with no layer, for an unknown cause. So the zero of these shifts is unsure by about that much, and those from the blank were mostly more negative than the measured ones. This layer's mean shift is negative from the blank and positive from the stack with no layer, so the calculation doesn't show which way it moves a threshold.", "threshold_shift_of_all_cells_V": {"mean": -0.196, "standard_error": 0.076, "cells": 127, "mean_from_the_stack_with_no_layer": 0.067}, "r2SCAN": {"vacuum_step_hafnia_less_silica_eV": -1.777, "slab_gap_eV": 3.475, "highest_filled_state_shares": {"O": 0.95, "Si": 0.0, "Hf": 0.04, "Ta": 0.0, "Nb": 0.0}, "lowest_empty_state_shares": {"O": 0.32, "Si": 0.0, "Hf": 0.02, "Ta": 0.1, "Nb": 0.56}, "threshold_shift_V": 0.487, "largest_force_left_eV_per_angstrom": 0.032, "dopants": {"Nb": {"effective_coordination_number": 5.82, "oxygen_bond_angstrom": 1.994, "share_of_its_oxygens_on_Si": 0.0, "share_of_its_oxygens_on_Hf": 0.69}, "Ta": {"effective_coordination_number": 4.67, "oxygen_bond_angstrom": 1.912, "share_of_its_oxygens_on_Si": 0.24, "share_of_its_oxygens_on_Hf": 0.4}}, "Si_O_Si_bridges": 45, "oxygens_on_one_Si": 6, "O_O_bonds": 0}, "structure_from_the_learned_potentials": {"cell_angstrom": [10.5, 10.5, 30.0], "elements": "O Si O Si O O O Si Si Si Si O O O O O O O Si O O O O O O O O Si Si O O O Si Si Si Si O O O O O Si O Si Si O O Si O O O Si Si Si O O Si O O O O O O O O O O Si Si O O Si O O O Hf Hf O O O O Hf Hf O O Hf O O O Hf Hf O Hf O O O O O O Hf Hf Hf O Hf Hf O O O O O O O O O Hf Hf Hf O O O O Hf Hf O O O Hf O O Hf O Hf Hf O Hf O O O O Hf O O O O O O O O Ta Ta Ta O O O O Ta O O Ta Nb Ta O O O O O O O O O Nb O", "tags": "0001110010001000011100110010001011000011000011100001111111001111101111101221112211222212211111211122221112111111111222212222221111212121221222221111111111111111111111111111", "positions_angstrom": [[5.39, 8.342, 5.96], [2.246, 3.444, 6.044], [2.34, 6.485, 8.028], [2.421, 9.118, 11.588], [8.894, 4.869, 10.759], [6.006, 8.998, 13.237], [1.194, 2.421, 5.327], [0.856, 8.887, 6.543], [7.466, 4.307, 10.139], [4.861, 2.137, 6.659], [2.404, 6.354, 6.399], [0.125, 1.775, 7.652], [9.632, 9.077, 10.611], [1.341, 10.381, 6.105], [5.27, 7.155, 8.276], [6.27, 3.005, 6.671], [5.158, 4.375, 8.519], [4.113, 2.484, 10.596], [2.728, 1.723, 10.976], [5.408, 6.608, 12.765], [3.773, 2.955, 5.752], [7.704, 4.504, 8.555], [9.226, 10.494, 12.75], [3.828, 4.723, 12.028], [3.962, 6.274, 6.031], [1.108, 8.76, 8.14], [2.365, 8.181, 10.255], [6.443, 4.4, 7.524], [5.823, 9.786, 6.574], [7.312, 9.922, 5.985], [7.82, 0.393, 10.617], [1.628, 7.661, 5.804], [5.411, 5.095, 12.227], [7.796, 3.635, 13.457], [0.986, 2.712, 8.632], [5.941, 8.342, 9.132], [6.418, 5.698, 6.532], [5.719, 9.681, 8.203], [2.889, 0.154, 11.295], [2.065, 4.569, 13.974], [4.353, 1.982, 8.21], [0.433, 1.247, 6.148], [5.031, 0.62, 6.101], [8.786, 10.09, 6.538], [9.897, 9.086, 12.241], [5.322, 8.359, 10.644], [3.535, 8.456, 12.542], [1.553, 7.498, 9.042], [9.752, 8.802, 6.275], [9.444, 0.815, 5.686], [1.853, 4.984, 5.709], [2.315, 4.225, 12.419], [10.48, 5.096, 10.35], [5.097, 8.113, 12.259], [1.009, 9.122, 12.378], [2.209, 2.602, 12.239], [8.039, 0.966, 12.147], [6.593, 2.853, 10.028], [0.121, 3.906, 9.279], [8.699, 10.322, 8.153], [7.54, 8.366, 9.381], [6.317, 5.2, 10.874], [6.219, 4.042, 13.191], [0.348, 6.548, 9.682], [1.645, 1.814, 9.783], [2.088, 3.343, 7.643], [1.098, 4.89, 11.538], [8.448, 9.7, 9.66], [5.063, 2.919, 9.369], [8.384, 2.58, 12.31], [6.751, 0.907, 13.12], [5.295, 6.881, 6.674], [7.672, 4.195, 17.323], [7.764, 0.635, 24.669], [7.436, 9.385, 22.856], [4.605, 5.892, 20.556], [7.396, 0.823, 19.316], [8.373, 5.994, 19.162], [10.205, 0.64, 24.618], [4.907, 9.392, 22.66], [8.842, 4.168, 20.869], [2.07, 4.266, 19.249], [1.074, 4.135, 23.145], [2.513, 4.134, 24.671], [4.954, 7.64, 24.618], [8.91, 5.885, 24.245], [6.061, 4.181, 21.014], [7.764, 4.135, 24.673], [2.187, 2.385, 22.857], [10.091, 2.414, 20.554], [7.207, 7.616, 19.386], [3.531, 0.554, 17.44], [7.415, 4.168, 19.452], [3.445, 0.927, 20.469], [2.514, 0.634, 24.671], [3.213, 6.006, 19.058], [8.688, 2.541, 18.962], [5.993, 0.571, 20.881], [7.436, 2.386, 22.858], [3.658, 5.884, 24.246], [3.659, 9.384, 24.244], [6.324, 4.137, 23.146], [0.84, 4.158, 21.003], [9.862, 5.991, 20.603], [9.957, 9.362, 20.525], [2.186, 9.385, 22.856], [0.743, 5.943, 19.137], [8.72, 7.778, 20.862], [4.543, 6.593, 16.304], [3.517, 4.136, 20.748], [2.651, 2.585, 15.681], [3.497, 2.79, 18.564], [8.775, 0.669, 20.691], [7.356, 6.124, 15.443], [4.684, 2.474, 20.46], [1.073, 0.635, 23.145], [8.91, 2.386, 24.246], [10.205, 4.14, 24.615], [10.159, 2.392, 22.661], [0.934, 2.536, 19.032], [7.765, 7.635, 24.67], [1.074, 7.635, 23.143], [8.909, 9.385, 24.245], [2.514, 7.634, 24.669], [10.158, 9.394, 22.659], [10.158, 5.894, 22.659], [4.246, 9.558, 20.621], [8.173, 9.401, 18.858], [8.152, 0.903, 17.254], [9.442, 9.519, 17.16], [2.186, 5.884, 22.856], [2.01, 0.787, 18.745], [6.324, 7.635, 23.145], [0.728, 0.63, 20.901], [6.323, 0.635, 23.144], [0.472, 0.207, 17.518], [7.437, 5.884, 22.859], [10.205, 7.64, 24.616], [3.446, 7.641, 20.752], [3.659, 2.384, 24.247], [4.909, 2.391, 22.662], [4.954, 4.139, 24.618], [4.955, 0.637, 24.617], [4.908, 5.894, 22.661], [10.468, 5.513, 15.336], [7.913, 2.846, 14.924], [6.012, 7.499, 20.967], [7.794, 9.815, 15.432], [1.267, 4.098, 15.645], [6.278, 10.314, 14.624], [8.553, 2.661, 16.68], [0.075, 8.515, 18.749], [5.462, 1.331, 15.634], [6.496, 7.602, 17.437], [4.87, 9.32, 15.641], [4.145, 2.225, 16.681], [9.532, 7.904, 15.994], [10.343, 2.903, 16.258], [4.653, 8.361, 17.155], [1.967, 7.565, 19.263], [9.078, 6.592, 14.668], [5.14, 3.976, 16.562], [5.251, 9.185, 18.904], [5.886, 5.631, 18.864], [9.367, 7.805, 13.149], [2.362, 9.474, 19.651], [1.982, 4.697, 17.161], [2.824, 8.128, 17.603], [6.135, 2.434, 19.02], [0.791, 7.677, 21.039], [6.056, 5.616, 16.754], [8.672, 4.979, 13.532]]}, "structure_after_r2SCAN": {"cell_angstrom": [10.5, 10.5, 30.0], "elements": "O Si O Si O O O Si Si Si Si O O O O O O O Si O O O O O O O O Si Si O O O Si Si Si Si O O O O O Si O Si Si O O Si O O O Si Si Si O O Si O O O O O O O O O O Si Si O O Si O O O Hf Hf O O O O Hf Hf O O Hf O O O Hf Hf O Hf O O O O O O Hf Hf Hf O Hf Hf O O O O O O O O O Hf Hf Hf O O O O Hf Hf O O O Hf O O Hf O Hf Hf O Hf O O O O Hf O O O O O O O O Ta Ta Ta O O O O Ta O O Ta Nb Ta O O O O O O O O O Nb O", "tags": "0001110010001000011100110010001011000011000011100001111111001111101111101221112211222212211111211122221112111111111222212222221111212121221222221111111111111111111111111111", "positions_angstrom": [[5.39, 8.342, 5.96], [2.246, 3.444, 6.044], [2.34, 6.485, 8.028], [2.388, 9.162, 11.593], [8.885, 4.92, 10.726], [5.999, 9.078, 13.129], [1.194, 2.421, 5.327], [0.856, 8.887, 6.543], [7.454, 4.362, 10.13], [4.861, 2.137, 6.659], [2.404, 6.354, 6.399], [0.125, 1.775, 7.652], [9.669, 9.186, 10.539], [1.341, 10.381, 6.105], [5.27, 7.155, 8.276], [6.27, 3.005, 6.671], [5.158, 4.375, 8.519], [4.111, 2.481, 10.589], [2.714, 1.762, 10.983], [5.361, 6.659, 12.738], [3.773, 2.955, 5.752], [7.704, 4.504, 8.555], [9.188, 10.611, 12.674], [3.806, 4.826, 11.818], [3.962, 6.274, 6.031], [1.108, 8.76, 8.14], [2.322, 8.196, 10.279], [6.443, 4.4, 7.524], [5.823, 9.786, 6.574], [7.312, 9.922, 5.985], [7.772, 0.432, 10.543], [1.628, 7.661, 5.804], [5.372, 5.183, 12.112], [7.705, 3.71, 13.327], [0.986, 2.712, 8.632], [5.941, 8.342, 9.132], [6.418, 5.698, 6.532], [5.719, 9.681, 8.203], [2.87, 0.198, 11.33], [2.133, 4.781, 13.838], [4.353, 1.982, 8.21], [0.433, 1.247, 6.148], [5.031, 0.62, 6.101], [8.786, 10.09, 6.538], [9.874, 9.21, 12.16], [5.263, 8.377, 10.611], [3.502, 8.498, 12.544], [1.553, 7.498, 9.042], [9.752, 8.802, 6.275], [9.444, 0.815, 5.686], [1.853, 4.984, 5.709], [2.325, 4.339, 12.304], [10.455, 5.134, 10.296], [5.055, 8.16, 12.221], [0.975, 9.207, 12.382], [2.206, 2.707, 12.206], [7.994, 1.058, 12.04], [6.57, 2.912, 10.071], [0.121, 3.906, 9.279], [8.699, 10.322, 8.153], [7.533, 8.374, 9.417], [6.331, 5.327, 10.805], [6.126, 4.079, 13.053], [0.307, 6.579, 9.62], [1.637, 1.82, 9.788], [2.088, 3.343, 7.643], [1.08, 4.973, 11.47], [8.427, 9.726, 9.634], [5.058, 2.925, 9.369], [8.349, 2.668, 12.198], [6.662, 1.025, 12.952], [5.295, 6.881, 6.674], [7.513, 4.417, 17.05], [7.547, 0.88, 24.383], [7.219, 9.63, 22.569], [4.412, 6.125, 20.28], [7.202, 1.035, 19.04], [8.176, 6.234, 18.876], [9.988, 0.885, 24.332], [4.69, 9.636, 22.373], [8.636, 4.41, 20.586], [1.886, 4.501, 19.002], [0.856, 4.38, 22.858], [2.296, 4.379, 24.384], [4.737, 7.884, 24.331], [8.693, 6.13, 23.958], [5.859, 4.408, 20.726], [7.547, 4.38, 24.387], [1.97, 2.63, 22.57], [9.893, 2.655, 20.276], [6.994, 7.85, 19.103], [3.397, 0.756, 17.257], [7.217, 4.408, 19.166], [3.244, 1.157, 20.231], [2.297, 0.879, 24.384], [3.041, 6.245, 18.784], [8.499, 2.781, 18.702], [5.787, 0.789, 20.59], [7.219, 2.631, 22.571], [3.441, 6.129, 23.959], [3.442, 9.628, 23.958], [6.106, 4.381, 22.859], [0.628, 4.406, 20.724], [9.655, 6.235, 20.313], [9.738, 9.594, 20.253], [1.969, 9.63, 22.57], [0.564, 6.178, 18.865], [8.502, 8.01, 20.584], [4.342, 6.79, 16.02], [3.317, 4.374, 20.496], [2.506, 2.732, 15.479], [3.321, 3.02, 18.335], [8.568, 0.908, 20.417], [7.186, 6.324, 15.194], [4.481, 2.704, 20.172], [0.856, 0.88, 22.859], [8.693, 2.63, 23.96], [9.988, 4.385, 24.328], [9.942, 2.637, 22.374], [0.749, 2.777, 18.771], [7.548, 7.88, 24.384], [0.857, 7.88, 22.856], [8.692, 9.63, 23.959], [2.297, 7.878, 24.382], [9.941, 9.639, 22.372], [9.94, 6.139, 22.373], [4.04, 9.781, 20.342], [7.975, 9.617, 18.591], [8.031, 1.106, 17.032], [9.286, 9.71, 16.908], [1.969, 6.128, 22.57], [1.818, 1.017, 18.489], [6.106, 7.88, 22.858], [0.525, 0.863, 20.605], [6.106, 0.879, 22.858], [0.306, 0.42, 17.256], [7.22, 6.129, 22.572], [9.988, 7.885, 24.329], [3.219, 7.865, 20.505], [3.442, 2.629, 23.96], [4.692, 2.636, 22.376], [4.737, 4.384, 24.331], [4.738, 0.882, 24.33], [4.69, 6.139, 22.374], [10.415, 5.725, 15.073], [7.782, 2.909, 14.762], [5.8, 7.736, 20.688], [7.648, 9.961, 15.307], [1.181, 4.301, 15.42], [6.16, 10.472, 14.463], [8.458, 2.868, 16.505], [-0.129, 8.728, 18.495], [5.331, 1.504, 15.446], [6.285, 7.803, 17.146], [4.652, 9.529, 15.372], [4.013, 2.419, 16.468], [9.366, 8.05, 15.788], [10.228, 3.143, 16.025], [4.42, 8.546, 16.868], [1.785, 7.791, 19.0], [8.954, 6.736, 14.468], [4.972, 4.175, 16.327], [5.036, 9.342, 18.631], [5.691, 5.855, 18.59], [9.26, 7.917, 12.968], [2.165, 9.702, 19.378], [1.859, 4.917, 16.934], [2.584, 8.338, 17.319], [5.941, 2.645, 18.72], [0.576, 7.919, 20.76], [5.878, 5.835, 16.476], [8.555, 5.067, 13.417]]}, "run_times": ["melt and quench of 2 cells with the learned potential PET-MAD, 64 runs (172 atoms): 3,466 to 6,627 s each on 4 vCPUs (AMD EPYC, Intel Xeon).", "r²SCAN relaxation, 128 runs (172 atoms): 137 to 808 s each on 16 vCPUs (AMD EPYC, Intel Xeon).", "HSE06 single point, 4 runs (172 atoms): 474 to 618 s each on 16 vCPUs (AMD EPYC)."]}